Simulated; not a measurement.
{"material": "amorphous Hf₅₉Ta₄₁ oxide", "nominal_atomic_percent": {"Hf": 18.41, "O": 68.8, "Ta": 12.79}, "how_its_cells_were_made": "The learned potential PET-MAD-S 1.6 cooled 6 melts of about 97 atoms (starting temperature 4300 to 4500 K) at 94 to 99 K/ps, with its pressure corrected to DFT's, to 45% of their starting temperature, and then to 300 K in a few ps. VASP, in r²SCAN+rVV10 without spin, then relaxed each glass's atoms and volume at 0 K. Springs kept the hot anions from pairing. So fast a quench leaves more disorder than a real glass has, and the composition may really crystallise or unmix.", "cell": "Number 1 of 6. One cell's values scatter about the glass's.", "atoms_in_the_cell": {"Hf": 18, "O": 66, "Ta": 12}, "structure": {"method": "A learned potential's quench, last relaxed in r²SCAN+rVV10 by our DFT code.", "cubic_cell_side_angstrom": 10.707, "positions_angstrom": {"Hf": [[1.47, 9.83, 4.37], [7.64, 1.09, 10.15], [6.03, 2.68, 4.91], [8.79, 5.0, 4.86], [4.37, 0.24, 3.05], [3.79, 0.51, 10.55], [7.59, 6.6, 2.25], [0.1, 8.17, 1.88], [10.38, 4.78, 0.1], [5.1, 3.42, 1.02], [7.89, 10.34, 2.78], [7.37, 5.77, 9.83], [1.12, 9.49, 9.78], [8.46, 3.46, 7.68], [8.2, 2.79, 2.44], [0.18, 1.64, 0.87], [4.31, 5.08, 3.72], [2.66, 3.61, 8.97]], "O": [[8.65, 7.3, 9.03], [3.86, 4.58, 7.64], [10.11, 2.51, 7.31], [8.68, 4.24, 9.52], [0.16, 5.77, 9.13], [1.67, 8.07, 0.54], [5.64, 6.66, 2.91], [7.96, 4.76, 2.99], [7.48, 10.23, 0.74], [5.66, 3.52, 3.03], [7.73, 3.38, 5.79], [7.21, 10.13, 6.4], [0.04, 0.13, 5.44], [2.23, 8.29, 5.67], [3.65, 4.69, 1.69], [1.72, 0.49, 0.1], [3.37, 9.21, 3.46], [6.86, 7.54, 0.29], [0.01, 5.33, 4.37], [2.23, 4.76, 3.93], [3.94, 3.21, 4.9], [1.18, 8.17, 8.18], [6.5, 5.21, 8.08], [4.01, 7.3, 7.7], [10.05, 9.04, 10.7], [4.18, 7.3, 0.62], [6.36, 7.38, 6.34], [2.38, 10.65, 6.36], [9.62, 3.13, 4.06], [4.7, 9.83, 7.16], [5.77, 4.85, 5.3], [5.95, 9.45, 2.98], [4.3, 1.56, 1.57], [9.23, 5.35, 6.87], [9.41, 8.13, 6.68], [7.13, 1.42, 3.6], [8.56, 9.45, 4.35], [9.72, 3.35, 1.28], [5.49, 0.48, 9.47], [6.21, 4.98, 0.49], [5.0, 0.85, 4.83], [9.54, 1.25, 10.17], [8.72, 8.33, 2.01], [0.76, 5.94, 1.46], [0.97, 3.21, 10.23], [2.67, 0.82, 4.03], [3.07, 6.84, 2.89], [4.21, 9.8, 1.16], [3.97, 2.7, 10.08], [7.39, 1.83, 8.23], [9.27, 1.01, 2.15], [3.05, 9.75, 9.13], [8.13, 6.87, 4.35], [1.44, 2.48, 5.44], [3.67, 6.2, 5.33], [0.64, 9.95, 2.5], [7.62, 9.93, 8.96], [8.84, 5.97, 0.75], [1.23, 2.53, 2.44], [0.69, 7.81, 3.82], [1.07, 6.12, 6.51], [2.62, 5.39, 9.96], [5.14, 1.88, 6.89], [6.96, 2.4, 0.81], [0.3, 10.68, 8.34], [2.36, 2.06, 7.62]], "Ta": [[4.5, 8.15, 2.29], [3.36, 1.66, 5.78], [1.73, 6.49, 4.79], [0.79, 3.43, 3.96], [2.63, 6.22, 0.87], [3.05, 8.83, 7.38], [5.08, 5.82, 6.85], [8.18, 8.74, 10.3], [0.6, 1.09, 6.94], [10.43, 6.78, 7.69], [7.85, 8.4, 5.73], [6.08, 0.3, 7.61]]}}, "density": {"method": "The volume that VASP's r²SCAN+rVV10 gave after the learned potential's quench.", "known_error": "It was 4% from the measured density (root mean square) in 45 oxide glasses and dense films.", "g_per_cm3": 8.71}, "thermal_conductivity": {"method": "Calculated by the harmonic theory of Allen and Feldman, in r²SCAN+rVV10 without spin, by our plane-wave PAW DFT code. That relaxed the cell's atoms again at its volume, to 0.003 eV/Å, and found its force constants by perturbation theory, at 500 eV and Γ. They were interpolated to 4×4×4 wavevectors, with the long-ranged forces of the Born charges. A mode's diffusivity sums its couplings to the others by the heat flux, and we gave that sum's delta function a Gaussian's standard deviation of 1.2 meV, which is four spacings of the lower half of the modes. The modes have Bose–Einstein statistics, and the structure is frozen at every temperature. Anharmonicity, the long free paths of sound waves, any electrons' heat and a film's interfaces are left out.", "known_error": "It usually reads low, and it failed its check on films. For about 55 bulk oxide glasses at room temperature, it gave a median 0.8 of the measured value, and 0.65 to 1.1 for eight in ten. About a quarter of those were measured as diffusivities, which we multiplied by our own heat capacities. For 19 oxide and nitride films the median was 0.8 too, but that range was 0.5 to 1.6, and it predicted the changes between one laboratory's films no better than assuming none. In–Zn and In–Ga–Zn oxides read 0.45 to 0.75, and no oxide of Hf or Zr could be checked. Other temperatures are nearly unchecked, and the cold values can be much lower still, as Si₃N₄'s was at 100 K.", "at_300_k_w_per_m_k": 0.799, "along_x_y_and_z_at_300_k_w_per_m_k": [0.751, 0.859, 0.788], "by_temperature_w_per_m_k": {"100 K": 0.397, "150 K": 0.541, "200 K": 0.652, "250 K": 0.737, "300 K": 0.799, "400 K": 0.88, "500 K": 0.927, "600 K": 0.955}}, "dielectric_response": {"method": "Perturbation theory in r²SCAN+rVV10 by our DFT code, on a shifted 2×2×2 mesh, with the ions' part from the harmonic modes at Γ. One soft mode can dominate that part in a cell.", "known_error": "These weren't themselves checked against measurements. In 356 oxide cells both constants were a median 2% above those of a method in VASP, whose static constant erred by about 25% against measured oxides. That one was 1.6 to 1.8 times too high for five of nine films with much La or Zr, and only 0.4 to 0.6 of the four highest measured constants, those of Nb₂O₅, SrTa₂O₆, LaLuO₃ and a bismuth borate.", "electronic_dielectric_constant": 4.44, "static_dielectric_constant": 24.0, "mean_born_charges_e": {"Hf": 5.23, "O": -2.54, "Ta": 6.14}}, "run_times": ["r²SCAN+rVV10 relaxation, perturbation theory with a field and Allen–Feldman sums in our DFT code (96 atoms): 665 s on 16 vCPUs (AMD EPYC)."]}